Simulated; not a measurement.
{"formula": "C14H8Cl2N2O4", "space_group": "P-1", "property": "electric field gradients and quadrupole couplings", "method": {"name": "r²SCAN+rVV10", "program": "dft", "known_error": "In our tests on 74 crystals, 83 quadrupole couplings of various elements lay typically 10% from the measured ones, and within 25% four times in five, though small ones can be far off."}, "notes": ["The gradients are for atoms at rest. Vzz is the tensor's principal value of largest size. A coupling is the size of eQVzz/h, for the isotope's tabulated quadrupole moment Q (Stone, IAEA, INDC(NDS)-0833, 2021). A site's number counts its element's sites in the structure's order.", "Our tests had no ²H, and no ¹⁴N in a molecule. Where water or a CH₃, NH₃ or NH₄ group turns, a measured coupling is an average, and can be far smaller."], "caution": "Some of these results are doubtful; see the notes after them.", "values": {"sites": {"C1": {"Vzz_1e21_V_per_m2": 3.67, "asymmetry": 0.2}, "C2": {"Vzz_1e21_V_per_m2": 3.72, "asymmetry": 0.21}, "C3": {"Vzz_1e21_V_per_m2": 3.46, "asymmetry": 0.1}, "C4": {"Vzz_1e21_V_per_m2": 3.16, "asymmetry": 0.3}, "C5": {"Vzz_1e21_V_per_m2": 3.16, "asymmetry": 0.29}, "C6": {"Vzz_1e21_V_per_m2": -3.12, "asymmetry": 0.52}, "C7": {"Vzz_1e21_V_per_m2": -3.08, "asymmetry": 0.53}, "C8": {"Vzz_1e21_V_per_m2": 2.94, "asymmetry": 0.33}, "C9": {"Vzz_1e21_V_per_m2": 3.5, "asymmetry": 0.13}, "C10": {"Vzz_1e21_V_per_m2": -2.42, "asymmetry": 0.99}, "C11": {"Vzz_1e21_V_per_m2": 2.97, "asymmetry": 0.32}, "C12": {"Vzz_1e21_V_per_m2": 3.25, "asymmetry": 0.6}, "C13": {"Vzz_1e21_V_per_m2": -2.44, "asymmetry": 0.97}, "C14": {"Vzz_1e21_V_per_m2": 3.37, "asymmetry": 0.61}, "H1": {"Vzz_1e21_V_per_m2": 2.83, "asymmetry": 0.05, "isotope": "2H", "quadrupole_coupling_size_MHz": 0.196, "highest_NQR_line_MHz": 0.149}, "H2": {"Vzz_1e21_V_per_m2": 2.81, "asymmetry": 0.06, "isotope": "2H", "quadrupole_coupling_size_MHz": 0.194, "highest_NQR_line_MHz": 0.148}, "H3": {"Vzz_1e21_V_per_m2": 2.73, "asymmetry": 0.05, "isotope": "2H", "quadrupole_coupling_size_MHz": 0.189, "highest_NQR_line_MHz": 0.144}, "H4": {"Vzz_1e21_V_per_m2": 2.8, "asymmetry": 0.05, "isotope": "2H", "quadrupole_coupling_size_MHz": 0.193, "highest_NQR_line_MHz": 0.148}, "H5": {"Vzz_1e21_V_per_m2": 1.94, "asymmetry": 0.08, "isotope": "2H", "quadrupole_coupling_size_MHz": 0.134, "highest_NQR_line_MHz": 0.103}, "H6": {"Vzz_1e21_V_per_m2": 2.0, "asymmetry": 0.1, "isotope": "2H", "quadrupole_coupling_size_MHz": 0.138, "highest_NQR_line_MHz": 0.107}, "H7": {"Vzz_1e21_V_per_m2": 2.88, "asymmetry": 0.07, "isotope": "2H", "quadrupole_coupling_size_MHz": 0.199, "highest_NQR_line_MHz": 0.152}, "H8": {"Vzz_1e21_V_per_m2": 2.75, "asymmetry": 0.08, "isotope": "2H", "quadrupole_coupling_size_MHz": 0.19, "highest_NQR_line_MHz": 0.146}, "O1": {"Vzz_1e21_V_per_m2": -17.4, "asymmetry": 0.18, "isotope": "17O", "quadrupole_coupling_size_MHz": 10.8, "highest_NQR_line_MHz": 3.21}, "O2": {"Vzz_1e21_V_per_m2": -17.5, "asymmetry": 0.18, "isotope": "17O", "quadrupole_coupling_size_MHz": 10.8, "highest_NQR_line_MHz": 3.22}, "O3": {"Vzz_1e21_V_per_m2": 13.2, "asymmetry": 0.09, "isotope": "17O", "quadrupole_coupling_size_MHz": 8.18, "highest_NQR_line_MHz": 2.45}, "O4": {"Vzz_1e21_V_per_m2": 13.2, "asymmetry": 0.11, "isotope": "17O", "quadrupole_coupling_size_MHz": 8.16, "highest_NQR_line_MHz": 2.44}, "N1": {"Vzz_1e21_V_per_m2": -8.7, "asymmetry": 0.4, "isotope": "14N", "quadrupole_coupling_size_MHz": 4.3, "highest_NQR_line_MHz": 3.66}, "N2": {"Vzz_1e21_V_per_m2": -8.76, "asymmetry": 0.42, "isotope": "14N", "quadrupole_coupling_size_MHz": 4.33, "highest_NQR_line_MHz": 3.7}, "Cl1": {"Vzz_1e21_V_per_m2": 37.4, "asymmetry": 0.15, "Vzz_axis": "towards a neighbouring C", "isotope": "35Cl", "quadrupole_coupling_size_MHz": 73.9, "highest_NQR_line_MHz": 37.1}, "Cl2": {"Vzz_1e21_V_per_m2": 37.3, "asymmetry": 0.14, "Vzz_axis": "towards a neighbouring C", "isotope": "35Cl", "quadrupole_coupling_size_MHz": 73.7, "highest_NQR_line_MHz": 37.0}}}, "structure": {"cell": {"a": 3.697, "b": 7.829, "c": 22.041, "alpha": 93.66, "beta": 96.64, "gamma": 91.14}, "sites": [["C", "2i", 0.0216, 0.047, 0.4385], ["C", "2i", 0.033, 0.945, 0.9374], ["C", "2i", 0.1165, 0.5988, 0.7712], ["C", "2i", 0.1359, 0.1685, 0.0245], ["C", "2i", 0.1448, 0.8395, 0.5194], ["C", "2i", 0.1731, 0.882, 0.461], ["C", "2i", 0.1693, 0.1197, 0.9649], ["C", "2i", 0.1844, 0.4607, 0.8058], ["C", "2i", 0.1801, 0.5924, 0.7091], ["C", "2i", 0.3208, 0.3107, 0.779], ["C", "2i", 0.3183, 0.4486, 0.6823], ["C", "2i", 0.4205, 0.9705, 0.2765], ["C", "2i", 0.3929, 0.3054, 0.7167], ["C", "2i", 0.4992, 0.9669, 0.2154], ["H", "2i", 0.0111, 0.713, 0.7925], ["H", "2i", 0.1329, 0.4646, 0.8533], ["H", "2i", 0.1188, 0.7007, 0.6817], ["H", "2i", 0.3157, 0.0839, 0.2983], ["H", "2i", 0.317, 0.1738, 0.8846], ["H", "2i", 0.3469, 0.8315, 0.3805], ["H", "2i", 0.37, 0.4419, 0.635], ["H", "2i", 0.4583, 0.0778, 0.1887], ["O", "2i", 0.045, 0.0753, 0.385], ["O", "2i", 0.0732, 0.909, 0.8837], ["O", "2i", 0.3314, 0.784, 0.4225], ["O", "2i", 0.3216, 0.2196, 0.9295], ["N", "2i", 0.3804, 0.1712, 0.812], ["N", "2i", 0.4686, 0.8369, 0.3095], ["Cl", "2i", 0.2885, 0.3664, 0.0556], ["Cl", "2i", 0.3102, 0.6517, 0.5452]], "relaxed_in": "r²SCAN+rVV10", "starting_structure": "a measured one from the Crystallography Open Database"}, "ground_state": {"method": "r²SCAN+rVV10", "program": "dft", "energy_above_hull_meV_per_atom": 333, "magnetic_order": "none"}, "notes_on_the_results": {"notes": ["By Löwdin's projections, Cl1's p orbital along the axis of Vzz holds 1.24 electrons, and the two across it 1.93 each on average; Cl2's p orbital along the axis of Vzz holds 1.25 electrons, and the two across it 1.93 each on average. These counts move charge from anions to cations, so they compare only between sites with like neighbours, and to about 0.03 electron. In our tests such counts followed large changes of a gradient, but not always those of about 10%.", "Where the asymmetry is near 1, Vzz's sign and axis say little.", "The remaining notes are on the crystal's structure and ground state.", "In our tests on crystals of molecules, so narrow a gap in r²SCAN+rVV10 was typically 25 to 40% narrower than HSE06's, which may itself be too narrow."]}, "run_times": {"this_property": ["r²SCAN+rVV10 single point with electric field gradients (60 atoms, 72 k-points): 41 s on 16 vCPUs (Intel Xeon).", "r²SCAN+rVV10 single point (60 atoms, 72 k-points): 67 s on 16 vCPUs (Intel Xeon).", "Together these used 29 vCPU-minutes."]}}